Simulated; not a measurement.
{"formula": "TiSi2", "space_group": "Fddd", "property": "the elastic constants, and the bulk, shear and Young's moduli", "method": {"name": "small strains, starting from the crystal as relaxed in revTPSS", "program": "VASP 6.6.1", "run_in": "revTPSS", "as_run": ["VASP strained the relaxed crystal, in revTPSS."], "in_general": "The cell is strained slightly along each independent direction, its atoms are relaxed, and the elastic constants are read from the stresses, in the ground state's own method and magnetic order. The moduli are Hill's means for a dense polycrystal at 0 K. They say how a perfect crystal gives at first, and nothing of when it yields or breaks. Our DFT code, VASP or ABINIT gives the forces and stresses, and our own scripts fit the constants to them. Outside our DFT code they also relax the atoms, and they correct VASP's stress for its cutoff."}, "notes": ["VASP strained the relaxed crystal, in revTPSS."], "structure": {"origin_choice": 2, "cell": {"a": 4.755, "b": 8.151, "c": 8.524}, "sites": [["Ti", "8a", 0.125, 0.125, 0.125], ["Si", "16f", 0.125, 0.462, 0.125]], "relaxed_in": "revTPSS", "starting_structure": "a measured one from the Crystallography Open Database"}, "values": {"bulk_modulus_in_GPa": 157, "shear_modulus_in_GPa": 123, "Young's_modulus_in_GPa": 293}, "notes_on_the_results": {"notes": ["Elastic constants in GPa (atoms relaxed under strains of about 2%, x along a and y in the plane of a and b): C₁₁ = 350, C₁₂ = 31.7, C₁₃ = 85.4, C₂₂ = 355, C₂₃ = 25.0, C₃₃ = 438, C₄₄ = 73.6, C₅₅ = 110, C₆₆ = 128.", "A polycrystal, by Hill's mean: bulk modulus 157 GPa, shear modulus 123 GPa, Young's modulus 293 GPa, Poisson's ratio 0.19."]}, "run_times": {"this_calculation": ["The learned potential PET-OMat, finite-difference Hessian to precondition DFT's relaxation, 6 runs (6 atoms): 10 to 11 s each on 4 vCPUs (AMD EPYC), summing to 62 s.", "VASP, revTPSS relaxation in a fixed cell for the elastic constants, 6 runs (6 atoms, 14×14×14 k-mesh): from 5.7 min (3 steps) to 12 min (4 steps) on 32 vCPUs, summing to 48 min.", "Together these used 25 vCPU-hours."]}}